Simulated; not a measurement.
{"formula": "Cu3InTiSe4", "space_group": "P2_1/m", "property": "relaxed structure and formation energy", "method": {"name": "r²SCAN", "program": "dft", "known_error": "On compounds other than oxides and halides in our tests, it missed measured formation enthalpies by 0.06 eV per atom and volumes by 1.6% on average. Its competing phases and elements may have used any of our builds. Put on one zero, their energies agreed within 0.13 meV per atom in nine of ten, but about one magnetic run in fifty ended in another state."}, "notes": ["DFT took every step of the relaxation. No distortion of lower symmetry was looked for, except any that an order of spins or orbitals brings, so the crystal may be unstable against one.", "The hull is built from a list of measured and predicted phases of these elements, in the same method. Most of those were relaxed by a learned potential and then loosely by DFT, which in a few left the potential's cell as it was.", "In our tests the cohesive energies of 22 transition metals missed by 0.4 eV per atom on average, and a compound carries its elements' errors in proportion.", "A label such as Cu1 counts that element's sites, in the structure's order.", "Our list of phases has no other structure of this formula, so none was compared.", "r²SCAN puts Cu's and Ag's filled d levels too high, so such a compound's gap is typically 0.6 to 1.1 eV too narrow, and can close."], "caution": "Some of these results are doubtful; see the notes after them.", "values": {"formation_energy_eV_per_atom": -0.575, "energy_above_hull_meV_per_atom": 105, "cohesive_energy_eV_per_atom": 3.78, "band_gap_eV": 1.11, "gap_is_direct": false, "least_direct_gap_eV": 1.45, "density_g_per_cm3": 5.37, "volume_Å3_per_atom": 23.01, "magnetic_order": "none", "dimensions_of_bonding": 3, "is_polar": false, "nearest_neighbours_Å": {"Ti–Se": 2.35, "Cu–Se": 2.42, "In–Se": 3.07}, "neighbours": {"Cu1": "4 Se (1 at 2.42, 2 at 2.47 and 1 at 2.54 Å), 2 Cu at 2.64 Å and 2 Ti at 2.87 and 2.88 Å [CuSe₄ tetrahedron, angles 106 to 115°]", "Cu2": "4 Se at 2.43 to 2.53 Å, 2 Cu at 2.53 and 2.64 Å and 1 Ti at 2.88 Å [CuSe₄ tetrahedron, angles 100 to 117°]", "In": "4 Se (1 at 3.07, 2 at 3.33 and 1 at 3.62 Å) [InSe₄, all to one side, with angles of 68, 75 and 136°; 3 more Se at 3.80 to 3.89 Å]", "Ti": "4 Se (1 at 2.35, 2 at 2.42 and 1 at 2.46 Å) and 4 Cu (1 at 2.87 and 3 at 2.88 Å) [TiSe₄ tetrahedron]", "Se1": "1 Ti at 2.35 Å, 1 Cu at 2.42 Å (Ti–Se–Cu 74°) and 1 In at 3.07 Å", "Se2": "1 Ti at 2.46 Å, 5 Cu (2 at 2.48, 2 at 2.53 and 1 at 2.54 Å) and 1 In at 3.62 Å", "Se3": "1 Ti at 2.42 Å, 3 Cu (1 at 2.43, 1 at 2.45 and 1 at 2.47 Å) and 1 In at 3.33 Å"}, "shortest_distances_of_other_pairs_Å": {"Cu–In": 3.97}, "lowest_mixture_of_other_formulas": [{"formula": "CuInSe2", "space_group": "I-42d", "share_of_atoms": 0.444, "formation_energy_eV_per_atom": -0.559, "structure_is_from": "the Materials Project"}, {"formula": "TiSe2", "space_group": "P-3m1", "share_of_atoms": 0.333, "formation_energy_eV_per_atom": -1.297, "structure_is_from": "the Materials Project"}, {"formula": "Cu", "share_of_atoms": 0.222}], "energy_above_that_mixture_meV_per_atom": 105}, "structure": {"cell": {"a": 5.744, "b": 7.668, "c": 9.911, "beta": 108.41}, "sites": [["Cu", "2e", 0.1417, 0.25, 0.2961], ["Cu", "4f", 0.2781, 0.01, 0.4969], ["In", "2e", 0.0981, 0.25, 0.8882], ["Ti", "2e", 0.6359, 0.25, 0.2829], ["Se", "2e", 0.7827, 0.25, 0.0868], ["Se", "2e", 0.9807, 0.25, 0.507], ["Se", "4f", 0.3894, 0.5075, 0.2786]], "relaxed_in": "r²SCAN", "before_relaxation": {"source": "a calculated one from the Open Quantum Materials Database", "space_group": "P2_1/m", "cell": {"a": 5.779, "b": 7.593, "c": 9.684, "beta": 106.91}, "sites": [["Cu", "2e", 0.1435, 0.25, 0.2875], ["Cu", "4f", 0.2823, 0.0191, 0.4993], ["In", "2e", 0.1887, 0.25, 0.8944], ["Ti", "2e", 0.6406, 0.25, 0.2825], ["Se", "2e", 0.7889, 0.25, 0.0787], ["Se", "2e", 0.9749, 0.25, 0.5097], ["Se", "4f", 0.3931, 0.5116, 0.2717]]}}, "notes_on_the_results": {"notes": ["The crystal's relaxation moved far from the starting structure.", "Through its 4 Se, Cu1 shares edges with 2 Cu and 2 Ti, and corners with 4 Cu (Cu–Se–Cu 104 to 111°) and 4 In. Through its 4 Se, Cu2 shares edges with 3 Cu, 1 In and 1 Ti, and corners with 6 Cu (Cu–Se–Cu 93 to 172°), 2 In and 2 Ti. Through its 4 Se, In shares edges with 2 Cu, and corners with 8 Cu and 4 Ti. Through its 4 Se, Ti shares edges with 4 Cu, and corners with 4 Cu and 4 In.", "The formation energy is relative to fcc Cu, tetragonal In, ω-Ti (lower in r²SCAN than its usual form) and trigonal Se.", "No moments survive from a start with parallel spins.", "The band gap is indirect, from a point near k = (0.41, 0, −0.67) to a point near k = (0, 0.3, 0.48). The least direct gap lies at a point near k = (0.41, 0, 0.22). Here k is in the reciprocal axes of the conventional cell."]}, "run_times": {"relaxation_and_ground_state": ["The learned potential PET-MAD, first guess at the structure, which DFT may not use (18 atoms): 10 s on 4 vCPUs (Intel Xeon).", "r²SCAN single point, 2 runs (18 atoms, 24 k-points, spin-polarised): 26 to 28 s each on 4 vCPUs (AMD EPYC).", "r²SCAN relaxation, 4 runs (18 atoms): from 13 s (24 k-points, 5 steps) to 22 s (24 k-points, 9 steps) on 16 vCPUs (AMD EPYC), summing to 63 s.", "r²SCAN relaxation, 2 runs (18 atoms, 16 k-points): 17 s (3 steps) and 36 s (9 steps) on 4 vCPUs (AMD EPYC).", "r²SCAN single point with band energies, 2 runs (18 atoms, 24 k-points): 13 s (bands at 37 k-points) and 20 s (bands at 78 k-points) on 16 vCPUs.", "r²SCAN single point with band energies (18 atoms, 24 k-points, bands at 11 k-points): 16 s on 4 vCPUs (AMD EPYC).", "Together these used 34 vCPU-minutes."]}}